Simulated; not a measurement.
{"material": "amorphous Ta₈₆Zr₁₄ oxide", "family": "amorphous high-κ oxides", "design": {"base": "Ta", "second": "Zr", "second_percent": 14, "third": null, "third_percent": 0, "fourth": null, "fourth_percent": 0, "nitrogen": 0}, "nominal_atomic_percent": {"O": 70.85, "Ta": 25.07, "Zr": 4.08}, "method": "One cell of this glass, which learned potentials quenched from the melt and DFT then relaxed. One cell's values scatter about the glass's. Springs kept the hot anions from pairing. So fast a quench leaves more disorder than a real glass has, and the composition may really crystallise or unmix. VASP then calculated the cells in r²SCAN+rVV10 at one k-point, without spin. A cell counts as relaxed if no force is over 0.15 eV/Å. A learned potential proposes how the ions follow a strain or a field, and directions in which it slides are pinned. That can leave one cell's modulus a fifth too high. The moduli are Voigt's averages, an upper bound. Neighbours are counted within 1.32 times the cation's usual distance to its three nearest anions, and their means are over the cations. The mean bond length averages each kind of bond's median. The formation energy is from the elements' crystals and molecules, whose runs had their own cutoff and k-meshes, with no correction. The electrons' responses are plain r²SCAN's. The spectrum is of independent electrons on a finer mesh, with the empty bands raised by HSE06's shift. Tauc's line is fitted where α is 30,000 to 200,000 per cm, and no gap is given where it ends well below the cells' lowest transitions. The index is at 633 nm, from ε∞ in a finite field, with that spectrum's dispersion.", "check_against_measurements": {"summary": "Against measurements on dense films and bulk glasses of oxides and oxynitrides, this method's mean error, and its root-mean-square error in a change, were: density 1% low and 5% (45 cases); Young's modulus 18% low and 21% (29 cases); index 1% high and 3% (34 cases); dielectric constant κ 3% low and 37% (76 cases); Tauc gap 13% low and 23% (31 cases, and 1 with no value). Over amorphous materials of all sorts, they were 1% high and 2% for 50 bond lengths, and 1% high and 13% for 53 coordination numbers. No formation energy or thermal conductivity was compared.", "properties": {"density": {"bar": "met", "least_change_taken_as_resolved": "12%"}, "Young's modulus": {"bar": "missed, with an error in a change of 21% (23% among films), against a bar of 11% and 64% for predicting no change", "least_change_taken_as_resolved": "26%"}, "refractive index": {"bar": "missed, with an error in a change of 4.1% among films, against a bar of 3.5% and 19% for predicting no change", "least_change_taken_as_resolved": "7%"}, "dielectric constant κ": {"bar": "missed, with an error in a change of 37% (45% among films), against a bar of 15% and 90% for predicting no change", "least_change_taken_as_resolved": "57%"}, "Tauc gap": {"bar": "missed, with an error in a change of 23%, against a bar of 9% and 39% for predicting no change", "least_change_taken_as_resolved": "26%"}, "mean bond length": {"bar": "missed, with an error in a change of 2.7% among films, against a bar of 2% and 22% for predicting no change", "least_change_taken_as_resolved": "4%"}, "mean coordination number": {"bar": "missed, with an error in a change of 13% (15% among films), against a bar of 10% and 69% for predicting no change", "least_change_taken_as_resolved": "17%"}}}, "atoms_in_the_cell": {"O": 73, "Ta": 26, "Zr": 4}, "density_g_per_cm3": 7.19, "youngs_modulus_gpa": 80.851, "mean_coordination": 5.5, "mean_bond_length_angstrom": 1.965, "formation_energy_ev_per_atom": -3.101, "bulk_modulus_gpa": 48.501, "shear_modulus_gpa": 33.077, "failures": [], "structure_from_the_learned_potential": {"cubic_cell_side_angstrom": 11.368, "positions_angstrom": {"O": [[4.012, 1.638, 2.669], [9.257, 9.934, 2.575], [0.355, 9.28, 3.663], [5.5, 0.195, 7.336], [2.836, 4.096, 6.972], [7.617, 8.172, 8.897], [9.22, 2.245, 6.635], [8.44, 7.278, 2.758], [4.209, 10.759, 0.843], [9.307, 8.65, 4.9], [6.033, 1.676, 10.852], [10.614, 3.896, 8.831], [3.526, 1.528, 6.336], [7.207, 3.338, 1.221], [7.303, 1.799, 8.368], [0.377, 3.433, 6.022], [3.608, 9.694, 5.716], [3.086, 6.07, 10.592], [6.488, 10.668, 9.631], [0.566, 0.73, 6.411], [2.396, 6.839, 8.0], [2.894, 10.608, 3.325], [6.63, 9.014, 6.371], [2.516, 3.319, 10.53], [0.383, 1.131, 3.092], [8.544, 3.033, 10.46], [7.015, 5.805, 1.212], [0.6, 4.983, 11.055], [9.267, 6.076, 10.435], [0.04, 6.085, 6.621], [1.815, 3.444, 1.739], [5.619, 9.261, 2.808], [2.773, 7.801, 3.754], [2.035, 0.739, 0.916], [5.122, 0.335, 4.432], [8.111, 6.755, 6.68], [3.757, 0.438, 9.623], [11.19, 2.015, 10.924], [9.813, 9.798, 9.887], [10.814, 7.627, 1.279], [10.83, 11.112, 0.955], [4.373, 9.162, 8.448], [10.052, 1.057, 8.735], [2.657, 9.106, 10.747], [8.498, 0.244, 11.047], [1.403, 2.284, 8.428], [9.719, 0.323, 4.625], [7.724, 8.829, 0.413], [4.59, 4.215, 0.906], [0.301, 7.451, 9.615], [9.561, 4.942, 1.317], [5.65, 4.93, 7.038], [5.966, 2.655, 5.474], [10.568, 6.515, 3.929], [2.325, 2.308, 4.438], [3.883, 6.418, 5.573], [10.199, 8.293, 7.585], [8.937, 10.531, 7.037], [4.978, 2.689, 8.376], [7.515, 4.693, 3.706], [4.985, 6.664, 8.504], [1.222, 8.737, 6.249], [1.761, 5.153, 4.334], [5.267, 7.83, 0.087], [4.368, 4.097, 3.832], [6.834, 5.221, 10.003], [0.992, 11.047, 9.995], [5.189, 6.401, 2.886], [7.935, 4.216, 7.815], [8.994, 1.591, 2.032], [2.628, 5.901, 1.977], [6.457, 0.466, 1.938], [10.158, 4.097, 4.002]], "Ta": [[2.133, 9.306, 4.499], [8.035, 4.729, 11.306], [6.357, 3.157, 7.229], [9.087, 5.403, 3.056], [0.566, 7.587, 7.574], [10.619, 0.069, 10.495], [9.11, 2.756, 8.583], [3.458, 5.937, 3.657], [10.119, 8.364, 3.082], [8.574, 8.584, 6.566], [10.006, 0.575, 6.439], [2.736, 10.95, 10.937], [0.101, 4.998, 5.039], [1.775, 2.264, 6.584], [4.809, 10.916, 2.623], [0.726, 3.232, 9.938], [4.315, 2.016, 4.657], [5.544, 0.953, 9.182], [5.039, 9.842, 6.902], [7.456, 1.438, 0.736], [10.109, 0.312, 2.692], [2.042, 1.815, 2.478], [10.942, 6.574, 11.069], [2.889, 4.698, 0.465], [3.734, 5.689, 7.232], [7.94, 9.577, 10.13]], "Zr": [[6.447, 7.788, 1.653], [3.969, 7.755, 10.01], [5.916, 4.472, 2.451], [6.975, 6.199, 8.24]]}}, "structure_relaxed_by_dft": {"cubic_cell_side_angstrom": 11.294, "positions_angstrom": {"O": [[4.094, 1.647, 2.694], [9.063, 9.873, 2.524], [0.252, 9.444, 3.551], [5.548, 0.219, 7.306], [2.831, 4.08, 6.875], [7.589, 8.179, 8.753], [9.121, 2.242, 6.618], [8.321, 7.291, 2.76], [4.228, 10.678, 0.823], [9.257, 8.632, 4.875], [5.999, 1.676, 10.847], [10.567, 3.908, 8.836], [3.522, 1.466, 6.368], [7.222, 3.303, 1.325], [7.283, 1.809, 8.38], [0.348, 3.363, 5.914], [3.461, 9.716, 5.676], [3.137, 5.927, 10.401], [6.434, 10.617, 9.615], [0.573, 0.684, 6.391], [2.411, 6.839, 7.929], [2.854, 10.63, 3.26], [6.543, 8.972, 6.235], [2.537, 3.197, 10.53], [0.413, 1.147, 3.094], [8.487, 2.963, 10.456], [7.058, 5.729, 1.317], [0.635, 4.929, 11.03], [9.069, 6.017, 10.236], [11.282, 5.993, 6.577], [1.873, 3.421, 1.783], [5.567, 9.173, 2.823], [2.655, 7.802, 3.7], [2.057, 0.753, 0.886], [5.099, 0.234, 4.497], [8.037, 6.695, 6.605], [3.735, 0.453, 9.521], [11.068, 1.987, 10.906], [9.807, 9.701, 9.817], [10.679, 7.59, 1.246], [10.836, 10.939, 0.981], [4.36, 9.135, 8.337], [10.025, 1.031, 8.659], [2.627, 9.021, 10.67], [8.482, 0.217, 10.961], [1.377, 2.318, 8.381], [9.654, 0.302, 4.635], [7.683, 8.704, 0.355], [4.623, 4.203, 0.931], [0.226, 7.263, 9.549], [9.576, 5.023, 1.167], [5.674, 4.915, 6.966], [5.986, 2.632, 5.407], [10.423, 6.486, 3.864], [2.354, 2.26, 4.446], [3.864, 6.44, 5.51], [10.116, 8.245, 7.531], [8.821, 10.469, 7.054], [4.98, 2.715, 8.3], [7.454, 4.715, 3.776], [5.014, 6.662, 8.405], [1.125, 8.622, 6.112], [1.691, 5.162, 4.259], [5.219, 7.722, 0.066], [4.285, 4.121, 3.86], [6.645, 5.091, 9.973], [1.029, 10.996, 9.877], [5.141, 6.364, 2.86], [7.942, 4.213, 7.826], [9.022, 1.524, 2.022], [2.609, 5.933, 1.891], [6.458, 0.45, 1.971], [10.054, 4.073, 3.835]], "Ta": [[2.034, 9.322, 4.45], [7.923, 4.676, 11.216], [6.387, 3.154, 7.172], [8.96, 5.403, 2.94], [0.528, 7.497, 7.518], [10.595, 0.035, 10.471], [9.097, 2.737, 8.578], [3.387, 5.943, 3.613], [10.004, 8.354, 3.051], [8.468, 8.536, 6.531], [9.931, 0.564, 6.464], [2.749, 10.87, 10.846], [0.031, 4.94, 4.956], [1.768, 2.241, 6.546], [4.801, 10.848, 2.614], [0.74, 3.201, 9.949], [4.326, 1.945, 4.693], [5.531, 0.986, 9.147], [4.979, 9.845, 6.78], [7.462, 1.431, 0.764], [10.099, 0.234, 2.732], [2.088, 1.769, 2.487], [10.751, 6.44, 11.029], [2.914, 4.656, 0.456], [3.753, 5.672, 7.157], [7.921, 9.547, 10.054]], "Zr": [[6.382, 7.729, 1.649], [3.923, 7.691, 9.891], [5.863, 4.408, 2.55], [6.998, 6.181, 8.246]]}}, "run_times": ["melt and quench on the learned potential PET-MAD-S 1.6 (with VASP's single points, to correct its pressure), 6 runs (96 to 103 atoms): 4,244 to 11,401 s each on 4 vCPUs (AMD EPYC, Intel Xeon).", "r²SCAN+rVV10 relaxation in VASP, 6 runs (96 to 103 atoms): 446 to 4,885 s each on 16 vCPUs (AMD EPYC).", "r²SCAN response to a field in VASP, 4 runs (96 to 103 atoms): 1,501 to 3,573 s each on 16 vCPUs (AMD EPYC, Intel Xeon).", "r²SCAN+rVV10 force constants in VASP, 4 runs (96 to 103 atoms): 532 to 1,486 s each on 16 vCPUs (AMD EPYC, Intel Xeon).", "r²SCAN+rVV10 elastic constants in VASP, 5 runs (96 to 103 atoms): 953 to 1,668 s each on 16 vCPUs (AMD EPYC).", "HSE06 levels in VASP, 4 runs (96 to 103 atoms): 275 to 493 s each on 16 vCPUs (AMD EPYC, Intel Xeon).", "r²SCAN optical spectrum in VASP, 4 runs (96 to 103 atoms): 546 to 1,001 s each on 16 vCPUs (AMD EPYC, Intel Xeon).", "r²SCAN response to a field in VASP (again, by damped steps, as the Born charges had missed their sum rule) (103 atoms): 3,042 s on 16 vCPUs (AMD EPYC).", "r²SCAN+rVV10 elastic constants in VASP, with no result: 953 s on 16 vCPUs (Intel Xeon)."]}